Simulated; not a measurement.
{"formula": "Fe4(PO4)3", "space_group": "Cc", "property": "orbital make-up of the electronic states", "method": {"name": "r²SCAN+U (U = 2.5 eV on Fe), with Löwdin's projections of the states", "program": "our DFT code", "known_error": "In our tests on eleven compounds of Cr to Ni, VASP's U, which acts on other orbitals than our DFT code's, gave the d states 1 to 9 points more of the valence edge, in one made the lowest empty state another band's, and moved the d states' centre up by up to 0.4 eV and the anion's p down by up to 0.6 in the five where those were compared, while another choice of orbitals often changes a share by 10 to 60% of itself."}, "notes": ["Our DFT code projects the states on free atoms' orbitals, made orthogonal by Löwdin's method, and our own script averages over energy, so counts and shares are approximate.", "A shell's centre is the mean energy of the middle 80% of its filled states, over all its element's atoms, and its marks are the means around their 10% and 90% points. Its count includes its share of the bonds, so a formally empty shell has one too.", "What a shell has below the lowest energy that is counted, as in the 2s bands of N, O and F, is left out, so its count can be short.", "Energies are from the valence-band top, and states are counted down to −12 eV. A shell may have gaps between its marks, so its centre is a mean and needn't be a level. Weight in a distant band can pull a mark far out, and the centre too.", "The U lowers the filled states of the shell that it acts on and raises the empty ones, so these figures depend on its size.", "The shares of the highest filled and the lowest empty state are means over any states that are degenerate with them. Those within 0.3 eV can differ, since a flatter band nearby can outweigh that state.", "The rest of the states lies in shells that aren't named, such as most elements' outer s, or in no orbital, as between the atoms. Most metals' empty p shells aren't projected on, so their neighbours' counts and shares take in part of that weight.", "The remaining notes are on the crystal's structure and ground state.", "In our tests on oxides, the gap in r²SCAN with a U missed measured ones by 0.5 eV on average, and was about as often too wide as too narrow.", "r²SCAN+U can choose the wrong magnetic order, or give one to a crystal that really has none."], "caution": "The crystal's structure or ground state is in some doubt; see the notes after the results.", "structure": {"cell": {"a": 12.088, "b": 12.665, "c": 6.497, "beta": 115.03}, "sites": [["Fe", "4a", 0, 0.0037, 0], ["Fe", "4a", 0.0038, 0.2553, 0.0102], ["Fe", "4a", 0.2171, 0.3543, 0.8828], ["Fe", "4a", 0.2919, 0.154, 0.6472], ["P", "4a", 0.0076, 0.2101, 0.513], ["P", "4a", 0.2447, 0.3811, 0.3954], ["P", "4a", 0.2676, 0.1078, 0.135], ["O", "4a", 0.0491, 0.2756, 0.7284], ["O", "4a", 0.1074, 0.1303, 0.5141], ["O", "4a", 0.1293, 0.1074, 0.0755], ["O", "4a", 0.1655, 0.3357, 0.1585], ["O", "4a", 0.21, 0.4916, 0.4278], ["O", "4a", 0.2341, 0.3072, 0.5765], ["O", "4a", 0.2877, 0.1741, 0.9546], ["O", "4a", 0.3143, 0.0045, 0.6451], ["O", "4a", 0.3351, 0.161, 0.3703], ["O", "4a", 0.3821, 0.3792, 0.4329], ["O", "4a", 0.409, 0.3716, 1.0014], ["O", "4a", 0.4642, 0.2193, 0.8009]], "relaxed_in": "r²SCAN+U (U = 2.5 eV on Fe)", "starting_structure": "a calculated one from the Materials Project"}, "values": {"filled_shells": {"Fe 3d": {"electrons_per_atom": 6.0, "centre_eV": -4.68, "lower_mark_eV": -8.5, "upper_mark_eV": -1.1}, "P 3p": {"electrons_per_atom": 1.0, "centre_eV": -7.15, "lower_mark_eV": -8.7, "upper_mark_eV": -4.1}, "O 2p": {"electrons_per_atom": 5.1, "centre_eV": -4.96, "lower_mark_eV": -8.6, "upper_mark_eV": -2.4}}, "shares_within_0.3_eV_of_the_valence_band_top_percent": {"Fe 3d": 91, "O 2p": 7, "the rest": 2}, "shares_within_0.3_eV_of_the_conduction_band_bottom_percent": {"Fe 3d": 90, "O 2p": 8, "P 3p": 1, "the rest": 1}, "shares_of_the_highest_filled_state_percent": {"Fe 3d": 90, "O 2p": 8, "the rest": 2}, "shares_of_the_lowest_empty_state_percent": {"Fe 3d": 92, "O 2p": 6, "P 3p": 1, "the rest": 1}}, "ground_state": {"method": "r²SCAN+U", "program": "our DFT code", "energy_above_hull_meV_per_atom": 16, "magnetic_order": "antiferromagnetic"}, "notes_on_the_results": {"notes": ["The remaining notes are on the crystal's structure and ground state.", "The electrons with a U may settle in several states, and this is the lowest that a search found in this cell."]}, "run_times": {"this_property": ["Our DFT code, r²SCAN+U single point with density of states (76 atoms, 45 k-points, 225-point k-mesh for the density of states, spin-polarised): 41 min on 16 vCPUs (AMD EPYC)."]}}